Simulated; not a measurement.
{"material": "amorphous SiO₂/largely crystalline HfO₂ with an oxide layer of P, at 10.9×10¹⁴ cations/cm²", "family": "thinner and thicker dipole layers between amorphous silica and largely crystalline hafnia", "design": {"dopant": "P", "codopant": null, "share": 50, "cations": 12}, "added_cations_1e14_per_cm2": {"P": 10.88}, "method": "Learned potentials made this structure. NEP89 quenched the two films, and PET-MAD relaxed them, and then, with every mass set to 25 u, melted the middle of the stack at 5000 K, held it at 3200 K for 4.5 ps, cooled it to 1400 K in 9 ps and then to 100 K, and relaxed it. r²SCAN at 500 eV (PAW, Γ point, dipole correction) then relaxed it for up to 12 steps, towards 0.12 eV/Å. Atoms tagged 0 stayed where the potentials put them, and those tagged 2 moved as one body. The undoped stacks' and crystalline oxides' values were calculated beforehand in the DFT code, with the same PAW files. A threshold shift is the vacuum step of a blank, which is the same stack with a layer of HfO₂, less this stack's. In trials with P alone, at eight cations a cell, no chain of bonds joined the silica to the hafnia in 3 of 16 cells. The shift of such a cell is that of two separate faces with the oxide between them, and not of a bonded gate stack. The blank's layer has as many cations as this one. What HSE06 adds to the blank is taken from a blank with eight. No cell was tested for whether bonds still join the silica to the hafnia.", "check_against_measurements": "At this dose the method failed its check. With La, Al and Y, mean shifts from the blank were 0.37 V off, where predicting no shift gives 0.29, though the three came out in the measured order. From the stack with no layer, which wasn't the check's zero, they were 0.20 V off. The measured values were interpolated or scaled from other doses, and the other elements and quantities are unchecked at this one. No measured shift was compared for P.", "limits": "There is no silicon channel, gate metal or fixed charge, and the layer was put at the interface by hand. The potentials have no explicit long-range electrostatics. PET-MAD's energies favour large dipoles more than r²SCAN's do, so it probably exaggerates differences between layers. The slab's free faces can set its gap. The melt's height is fixed by an assumed volume for each oxide, which the added thickness mostly repeats.", "note": "This is one small glass. Its step scatters from glass to glass by 0.6 to 1.2 V, depending on the layer, so only the mean of many is a prediction. A state's shares are as the DFT code divides it among the atoms, and another division would give other shares.", "zero_of_the_shifts": "The blank only adds HfO₂ to HfO₂, which should shift nothing, yet its vacuum step lies 0.41 ± 0.05 V from that of the stack with no layer, for an unknown cause. So the zero of these shifts is unsure by about that much, and those from the blank were mostly more negative than the measured ones.", "threshold_shift_of_all_cells_V": {"mean": -1.039, "standard_error": 0.156, "cells": 119, "mean_from_the_stack_with_no_layer": -0.634}, "r2SCAN": {"vacuum_step_hafnia_less_silica_eV": -2.619, "slab_gap_eV": 3.073, "highest_filled_state_shares": {"Si": 0.01, "O": 0.94, "Hf": 0.01, "P": 0.04}, "lowest_empty_state_shares": {"Si": 0.0, "O": 0.42, "Hf": 0.58, "P": 0.0}, "threshold_shift_V": 0.776, "largest_force_left_eV_per_angstrom": 0.119, "dopants": {"P": {"effective_coordination_number": 3.8, "oxygen_bond_angstrom": 1.532, "share_of_its_oxygens_on_Si": 0.13, "share_of_its_oxygens_on_Hf": 0.45}}, "Si_O_Si_bridges": 46, "oxygens_on_one_Si": 5, "O_O_bonds": 0}, "structure_from_the_learned_potentials": {"cell_angstrom": [10.5, 10.5, 32.0], "elements": "Si O O O O Si O Si O O O O O O O O Si O O O O Si Si O Si Si Si Si O O O O O O O O O Si O O O Si Si O O O Si O Si Si Si Si O O Si O O O O O O O Si Si O O Si Si O Si O O Hf O O O Hf O O Hf O Hf Hf Hf O O O Hf Hf Hf O O O O O O O O O O O Hf O Hf Hf O O O Hf Hf O Hf O Hf O O O O O Hf Hf O O O O O Hf O O O O Hf Hf O Hf O O O O O O O Hf Hf O O O O P P O P O O O P P O O O O O O P O O O P O P O O P O P O O O O O O O O P P O", "tags": "111110011001101000000000011101110111111111001001100110110110101100000001212111111121211212121212122122221121111111212222212221112212211122221222111111111111111111111111111111111111111111", "positions_angstrom": [[1.634, 9.294, 11.092], [5.532, 3.582, 10.335], [8.32, 9.927, 12.663], [2.465, 7.861, 10.936], [4.072, 0.195, 10.121], [8.188, 0.898, 6.655], [1.486, 5.811, 5.006], [3.562, 0.87, 11.487], [7.419, 6.211, 14.126], [5.612, 6.841, 7.002], [10.018, 4.666, 8.265], [8.207, 3.269, 9.985], [9.422, 5.047, 13.053], [2.063, 1.444, 7.626], [8.771, 9.182, 10.158], [3.98, 1.221, 5.677], [5.26, 0.381, 6.248], [0.76, 6.857, 7.321], [5.217, 0.581, 7.849], [10.128, 4.132, 5.759], [8.543, 2.496, 6.982], [6.962, 6.324, 7.801], [1.515, 7.2, 5.915], [6.756, 0.891, 5.843], [4.861, 9.972, 8.957], [2.289, 6.232, 10.951], [9.643, 2.571, 10.453], [8.66, 1.002, 13.028], [9.312, 0.175, 5.681], [3.241, 2.465, 11.17], [7.244, 5.131, 11.663], [3.564, 5.207, 11.207], [3.102, 7.544, 6.129], [0.21, 8.937, 11.723], [4.712, 0.849, 12.612], [2.396, 10.39, 12.038], [6.241, 9.394, 9.572], [0.302, 4.593, 12.373], [1.494, 10.153, 9.712], [10.407, 1.725, 9.248], [6.714, 5.473, 9.149], [5.708, 2.006, 13.098], [1.259, 4.335, 5.719], [4.125, 8.691, 8.264], [1.651, 5.791, 9.531], [7.865, 5.227, 6.936], [2.407, 1.551, 5.996], [8.576, 7.379, 12.046], [8.154, 5.981, 12.688], [0.943, 5.465, 8.142], [9.067, 4.085, 7.014], [7.718, 9.165, 8.963], [7.18, 1.748, 12.538], [0.387, 9.993, 7.545], [9.101, 8.871, 11.71], [1.026, 3.593, 13.476], [1.448, 0.438, 5.3], [9.5, 1.634, 11.758], [5.003, 3.449, 12.809], [7.754, 7.709, 8.234], [0.1, 3.784, 10.993], [8.077, 10.421, 8.0], [6.977, 4.332, 10.274], [4.274, 3.744, 11.365], [0.643, 8.482, 5.362], [5.111, 9.277, 5.924], [0.287, 9.986, 5.922], [4.492, 8.036, 6.807], [2.027, 2.975, 5.262], [0.948, 0.635, 8.546], [1.867, 4.512, 7.222], [1.222, 5.875, 12.115], [8.474, 9.74, 25.456], [7.791, 4.561, 21.212], [4.593, 9.734, 26.942], [5.352, 5.244, 20.761], [9.806, 1.038, 22.779], [8.2, 10.388, 19.033], [5.762, 3.006, 22.109], [2.21, 6.644, 21.437], [3.965, 8.004, 19.031], [4.966, 8.301, 22.948], [0.639, 0.979, 26.552], [2.39, 9.881, 21.777], [7.359, 0.992, 25.172], [8.552, 6.17, 23.278], [9.629, 1.104, 20.72], [5.891, 0.986, 26.566], [7.107, 6.519, 21.286], [3.231, 6.225, 25.461], [3.4, 9.597, 23.447], [1.784, 9.727, 26.98], [6.225, 9.716, 23.325], [4.593, 6.228, 26.943], [3.518, 8.094, 21.52], [1.786, 6.224, 26.98], [7.353, 0.64, 21.382], [7.039, 6.24, 26.994], [1.788, 2.725, 26.979], [0.542, 5.857, 22.584], [4.643, 4.484, 24.978], [0.642, 7.977, 26.557], [4.64, 0.982, 24.98], [0.64, 4.477, 26.556], [1.758, 4.176, 23.051], [1.002, 8.34, 21.753], [4.596, 2.736, 26.935], [5.835, 6.438, 22.927], [6.208, 3.577, 20.09], [9.803, 7.86, 22.767], [2.852, 4.644, 21.438], [6.213, 1.135, 22.963], [6.315, 8.547, 18.257], [9.243, 4.373, 22.527], [9.886, 0.991, 24.969], [3.339, 3.051, 23.397], [9.891, 7.985, 24.973], [4.644, 7.976, 24.984], [9.844, 9.74, 26.927], [5.89, 4.487, 26.568], [8.477, 6.24, 25.461], [3.154, 6.086, 23.349], [7.362, 7.988, 25.176], [7.039, 2.738, 26.988], [7.036, 9.738, 26.985], [9.058, 9.705, 23.285], [4.661, 4.662, 22.636], [7.682, 2.282, 19.583], [2.113, 0.977, 25.164], [9.845, 6.235, 26.934], [8.299, 2.574, 23.291], [8.475, 2.741, 25.457], [3.229, 9.728, 25.463], [1.126, 0.488, 22.658], [7.784, 9.466, 17.192], [8.708, 7.674, 21.202], [9.888, 4.488, 24.972], [2.117, 7.975, 25.171], [7.361, 4.494, 25.177], [2.113, 4.476, 25.166], [0.249, 2.975, 22.827], [9.847, 2.736, 26.929], [5.892, 7.984, 26.57], [3.229, 2.728, 25.458], [5.174, 10.265, 19.446], [1.099, 3.943, 18.38], [9.809, 5.585, 18.503], [10.164, 0.546, 13.915], [2.243, 0.986, 16.113], [6.313, 6.995, 14.924], [2.825, 0.468, 20.052], [0.416, 4.946, 19.395], [8.061, 5.478, 16.961], [7.005, 0.904, 16.679], [8.921, 7.762, 17.762], [8.228, 0.957, 20.107], [4.303, 0.83, 20.177], [1.384, 6.069, 19.658], [0.062, 8.539, 14.431], [0.579, 3.67, 15.911], [2.206, 2.045, 14.918], [4.718, 2.192, 19.677], [2.839, 4.54, 15.063], [8.516, 6.396, 18.179], [7.463, 6.242, 19.22], [7.198, 3.44, 15.984], [10.342, 4.242, 20.573], [1.785, 3.578, 14.816], [1.3, 10.349, 15.678], [6.705, 4.685, 16.783], [5.115, 7.332, 14.182], [1.447, 1.785, 17.291], [0.408, 2.954, 17.306], [5.922, 8.201, 20.725], [10.391, 9.898, 14.93], [4.558, 0.635, 21.702], [6.072, 4.227, 18.053], [8.288, 1.702, 14.655], [5.77, 1.879, 14.755], [5.868, 5.669, 15.959], [3.564, 0.62, 16.569], [9.53, 2.64, 17.623], [9.365, 10.019, 16.1], [7.084, 1.889, 15.551], [5.257, 8.621, 19.338], [7.021, 8.052, 15.772]]}, "structure_after_r2SCAN": {"cell_angstrom": [10.5, 10.5, 32.0], "elements": "Si O O O O Si O Si O O O O O O O O Si O O O O Si Si O Si Si Si Si O O O O O O O O O Si O O O Si Si O O O Si O Si Si Si Si O O Si O O O O O O O Si Si O O Si Si O Si O O Hf O O O Hf O O Hf O Hf Hf Hf O O O Hf Hf Hf O O O O O O O O O O O Hf O Hf Hf O O O Hf Hf O Hf O Hf O O O O O Hf Hf O O O O O Hf O O O O Hf Hf O Hf O O O O O O O Hf Hf O O O O P P O P O O O P P O O O O O O P O O O P O P O O P O P O O O O O O O O P P O", "tags": "111110011001101000000000011101110111111111001001100110110110101100000001212111111121211212121212122122221121111111212222212221112212211122221222111111111111111111111111111111111111111111", "positions_angstrom": [[1.65, 9.277, 11.073], [5.554, 3.555, 10.311], [8.324, 9.882, 12.636], [2.494, 7.85, 10.93], [4.073, 0.186, 10.127], [8.188, 0.898, 6.655], [1.486, 5.811, 5.006], [3.556, 0.858, 11.486], [7.443, 6.215, 14.077], [5.612, 6.841, 7.002], [10.018, 4.666, 8.265], [8.222, 3.256, 9.961], [9.464, 5.034, 13.052], [2.063, 1.444, 7.626], [8.787, 9.181, 10.137], [3.98, 1.221, 5.677], [5.26, 0.381, 6.248], [0.76, 6.857, 7.321], [5.217, 0.581, 7.849], [10.128, 4.132, 5.759], [8.543, 2.496, 6.982], [6.962, 6.324, 7.801], [1.515, 7.2, 5.915], [6.756, 0.891, 5.843], [4.861, 9.972, 8.957], [2.32, 6.219, 10.938], [9.651, 2.564, 10.44], [8.668, 0.959, 12.986], [9.312, 0.175, 5.681], [3.254, 2.456, 11.17], [7.276, 5.085, 11.655], [3.601, 5.194, 11.177], [3.102, 7.544, 6.129], [0.228, 8.908, 11.702], [4.696, 0.821, 12.622], [2.388, 10.38, 12.033], [6.244, 9.396, 9.572], [0.338, 4.572, 12.36], [1.509, 10.148, 9.703], [10.409, 1.72, 9.242], [6.723, 5.474, 9.154], [5.713, 1.97, 13.072], [1.259, 4.335, 5.719], [4.125, 8.691, 8.264], [1.652, 5.781, 9.534], [7.865, 5.227, 6.936], [2.407, 1.551, 5.996], [8.608, 7.337, 11.981], [8.194, 5.953, 12.65], [0.943, 5.465, 8.142], [9.067, 4.085, 7.014], [7.718, 9.166, 8.955], [7.179, 1.686, 12.517], [0.387, 9.993, 7.545], [9.121, 8.84, 11.676], [1.07, 3.552, 13.442], [1.448, 0.438, 5.3], [9.506, 1.628, 11.747], [5.041, 3.423, 12.778], [7.754, 7.709, 8.234], [0.111, 3.772, 10.984], [8.077, 10.421, 8.0], [6.994, 4.314, 10.252], [4.3, 3.726, 11.34], [0.643, 8.482, 5.362], [5.111, 9.277, 5.924], [0.287, 9.986, 5.922], [4.492, 8.036, 6.807], [2.027, 2.975, 5.262], [0.948, 0.635, 8.546], [1.867, 4.512, 7.222], [1.275, 5.843, 12.118], [8.643, 9.707, 25.391], [7.827, 4.501, 21.236], [4.762, 9.7, 26.877], [5.459, 5.197, 20.674], [9.967, 1.019, 22.705], [8.26, 10.334, 18.971], [5.856, 2.931, 22.032], [2.335, 6.611, 21.336], [4.049, 7.938, 18.98], [5.078, 8.231, 22.874], [0.808, 0.945, 26.488], [2.535, 9.857, 21.707], [7.528, 0.958, 25.108], [8.727, 6.139, 23.218], [9.72, 1.019, 20.661], [6.06, 0.953, 26.501], [7.249, 6.49, 21.201], [3.4, 6.191, 25.397], [3.534, 9.559, 23.388], [1.953, 9.693, 26.915], [6.335, 9.652, 23.255], [4.762, 6.194, 26.879], [3.638, 8.06, 21.454], [1.954, 6.19, 26.916], [7.434, 0.578, 21.318], [7.207, 6.206, 26.929], [1.957, 2.691, 26.915], [0.703, 5.827, 22.496], [4.812, 4.45, 24.914], [0.81, 7.943, 26.492], [4.808, 0.948, 24.916], [0.809, 4.443, 26.491], [1.897, 4.151, 23.002], [1.135, 8.312, 21.674], [4.765, 2.702, 26.87], [5.991, 6.387, 22.852], [6.314, 3.531, 19.996], [9.946, 7.842, 22.693], [2.986, 4.614, 21.399], [6.289, 1.064, 22.883], [6.413, 8.402, 18.196], [9.368, 4.348, 22.422], [10.055, 0.957, 24.904], [3.475, 3.018, 23.342], [10.06, 7.952, 24.908], [4.812, 7.942, 24.919], [10.012, 9.706, 26.862], [6.059, 4.453, 26.503], [8.645, 6.206, 25.397], [3.32, 6.074, 23.283], [7.53, 7.954, 25.111], [7.208, 2.704, 26.923], [7.205, 9.704, 26.92], [9.213, 9.684, 23.229], [4.806, 4.627, 22.548], [7.796, 2.238, 19.551], [2.281, 0.943, 25.1], [10.014, 6.201, 26.87], [8.48, 2.553, 23.231], [8.643, 2.707, 25.392], [3.398, 9.694, 25.398], [1.29, 0.487, 22.583], [7.82, 9.443, 17.108], [8.808, 7.694, 21.167], [10.057, 4.455, 24.908], [2.286, 7.941, 25.107], [7.53, 4.46, 25.113], [2.282, 4.442, 25.102], [0.4, 2.965, 22.646], [10.016, 2.703, 26.864], [6.061, 7.95, 26.506], [3.398, 2.694, 25.393], [5.297, 10.185, 19.347], [1.189, 3.791, 18.354], [10.103, 5.643, 18.201], [10.176, 0.486, 13.872], [2.197, 0.868, 16.05], [6.348, 7.014, 14.861], [2.937, 0.395, 19.931], [0.536, 4.928, 19.24], [8.167, 5.463, 16.854], [7.048, 0.913, 16.652], [8.998, 7.756, 17.656], [8.314, 0.89, 20.05], [4.412, 0.748, 20.063], [1.579, 5.969, 19.558], [-0.086, 8.452, 14.396], [0.722, 3.68, 15.88], [2.155, 1.914, 14.85], [4.85, 2.112, 19.587], [3.023, 4.332, 14.953], [8.712, 6.354, 18.047], [7.8, 6.092, 19.198], [7.209, 3.448, 15.892], [10.296, 4.362, 20.4], [1.875, 3.48, 14.748], [1.339, 10.184, 15.563], [6.787, 4.701, 16.709], [5.14, 7.364, 14.145], [1.284, 1.622, 17.178], [0.417, 2.921, 17.218], [6.025, 8.128, 20.655], [10.376, 9.829, 14.873], [4.644, 0.541, 21.599], [6.193, 4.251, 18.003], [8.322, 1.688, 14.614], [5.79, 1.844, 14.731], [5.934, 5.711, 15.94], [3.503, 0.554, 16.583], [9.505, 2.772, 17.509], [9.405, 10.041, 16.075], [7.115, 1.88, 15.503], [5.354, 8.536, 19.263], [7.072, 8.088, 15.683]]}, "run_times": ["melt and quench of 2 cells with the learned potential PET-MAD, 64 runs (186 atoms): 3,452 to 8,199 s each on 4 vCPUs (AMD EPYC, Intel Xeon).", "r²SCAN relaxation, 126 runs (186 atoms): 158 to 898 s each on 16 vCPUs (AMD EPYC, Intel Xeon).", "HSE06 single point, 4 runs (186 atoms): 742 to 1,096 s each on 16 vCPUs (AMD EPYC)."]}